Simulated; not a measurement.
{"formula": "Ni8BAs2", "space_group": "C2/m", "property": "plasma frequency and Fermi velocity", "method": {"name": "r²SCAN", "program": "The DFT code and BoltzTraP2 26.3.1", "known_error": "In our tests on 28 metals, its plasma frequencies missed the measured ones by 13% in the median and were mostly too high, most of all in the magnets Fe and FeSn, at 1.7 and 2.6 times the measured."}, "notes": ["BoltzTraP2 interpolated the bands from 1352 irreducible k-points. The sums over the Fermi surface are at 300 K, without spin–orbit coupling. The plasma frequency is Drude's, unscreened. All electrons are taken to have one mean free path λ, which isn't calculated. Correlations that make electrons heavier are left out."], "values": {"plasma_frequency_eV": 3.68, "rms_fermi_velocity_1e5_m_per_s": 3.47, "resistivity_times_mean_free_path_1e-16_ohm_m2": 13.5, "lowest_plasma_frequency_eV": 2.91, "highest_plasma_frequency_eV": 4.64, "resistivity_times_mean_free_path_along_best_axis_1e-16_ohm_m2": 9.11, "resistivity_times_mean_free_path_along_worst_axis_1e-16_ohm_m2": 20.0}, "structure": {"cell": {"a": 12.958, "b": 3.839, "c": 5.102, "beta": 110.93}, "sites": [["Ni", "4i", 0.0967, 0, 0.4057], ["Ni", "4i", 0.1463, 0, 0.945], ["Ni", "4i", 0.3004, 0, 0.7289], ["Ni", "4i", 0.4842, 0, 0.2131], ["B", "2a", 0, 0, 0], ["As", "4i", 0.3259, 0, 0.3093]], "relaxed_in": "r²SCAN", "starting_structure": "a calculated one from the Alexandria database"}, "ground_state": {"method": "r²SCAN", "program": "dft", "energy_above_hull_meV_per_atom": 74, "magnetic_order": "none"}, "notes_on_the_results": {"notes": ["The plasma frequency is 4.64 eV along b, 3.27 at 3° from the normal to the ab plane and 2.91 at 3° from a, with a root mean square of 3.68. On their own k-mesh, these sums have 0.47 states per eV and atom at the Fermi level.", "The resistivity times λ is 9.11 × 10⁻¹⁶ Ω m² along b, 15.9 at 5° from the normal to the ab plane and 20.0 at 5° from a, with a harmonic mean of 13.5."]}, "run_times": {"this_property": ["r²SCAN single point with band energies, 6 runs (11 atoms, 384 k-points): from 22 s (bands at 176 k-points) to 41 s (bands at 524 k-points) on 16 vCPUs (Intel Xeon), summing to 3.0 min.", "BoltzTraP2, band interpolation and Boltzmann transport, 3 runs (11 atoms, 7 bands): from 4 s (176 irreducible k-points) to 13 s (1,352 irreducible k-points) on 4 vCPUs (AMD EPYC), summing to 22 s.", "Together these used 50 vCPU-minutes."]}}